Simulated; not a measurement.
{"formula": "Ca2ZnAsN", "space_group": "P2_1/m", "property": "elastic stiffness", "method": {"name": "r²SCAN, from the stresses under strains of about 1% with the atoms relaxed, at 0 K", "program": "dft", "known_error": "In our tests of r²SCAN on semiconductors and insulators without moments, the bulk modulus was typically 6% from the measured one (167 crystals), and the shear modulus 4%, mostly too high (57)."}, "notes": ["The constants are the independent ones, in Voigt's notation, with x along a and y in the plane of a and b.", "The first three moduli are a polycrystal's, as Hill's means of Reuss's and Voigt's bounds, and they give the sound speeds and the Debye temperature. The hydrostatic bulk modulus is a single crystal's, in the limit of zero pressure. The minimum conductivity is Cahill's estimate of what vibrations alone would carry in the same solid fully disordered, at high temperature, and isn't the crystal's.", "An elastically stable crystal can still have unstable vibrations."], "values": {"bulk_modulus_GPa": 65.2, "shear_modulus_GPa": 41.6, "young_modulus_GPa": 103, "poisson_ratio": 0.24, "elastically_stable": true, "elastic_constants_GPa": {"C11": 121, "C12": 43.3, "C13": 37.8, "C22": 166, "C23": 26.0, "C33": 102, "C44": 36.8, "C55": 34.0, "C66": 49.4, "C15": 6.9, "C25": 4.8, "C35": 7.0, "C46": 7.1}, "density_g_per_cm3": 3.98, "hydrostatic_bulk_modulus_GPa": 63.4, "bulk_modulus_bounds_GPa": [63.4, 67.1], "shear_modulus_bounds_GPa": [40.3, 42.9], "universal_anisotropy_index": 0.38, "bulk_over_shear_modulus": 1.57, "young_moduli_along_x_y_z_GPa": [99.7, 149, 89.0], "linear_compressibilities_along_x_y_z_per_TPa": [4.84, 3.72, 7.23], "longitudinal_sound_speed_km_per_s": 5.51, "transverse_sound_speed_km_per_s": 3.23, "mean_sound_speed_km_per_s": 3.58, "debye_temperature_K": 396, "minimum_lattice_thermal_conductivity_W_per_m_K": 0.92}, "structure": {"cell": {"a": 6.676, "b": 3.842, "c": 7.996, "beta": 107.52}, "sites": [["Ca", "2e", 0.1767, 0.25, 0.3725], ["Ca", "2e", 0.191, 0.25, 0.9661], ["Zn", "2e", 0.5339, 0.25, 0.7497], ["As", "2e", 0.6931, 0.25, 0.3034], ["N", "2e", 0.8327, 0.25, 0.8286]], "relaxed_in": "r²SCAN", "starting_structure": "a calculated one from the Alexandria database"}, "ground_state": {"method": "r²SCAN", "program": "dft", "energy_above_hull_meV_per_atom": 0, "magnetic_order": "none"}, "notes_on_the_results": {"notes": ["The remaining notes are on the crystal's structure and ground state.", "At its size, the gap in r²SCAN is typically 20 to 40% too narrow, by our tests, and can be under half the real one."]}, "run_times": {"this_property": ["r²SCAN relaxation in a fixed cell for the elastic constants, 9 runs (10 atoms, 96 k-points): from 7 s (1 step) to 14 s (4 steps) on 16 vCPUs (AMD EPYC), summing to 1.8 min."]}}